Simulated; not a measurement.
{"formula": "Y2CoRhB2N2", "space_group": "P-4m2", "property": "Bader charges", "method": {"name": "r²SCAN, with Bader's analysis of the density", "program": "our DFT code", "known_error": "In our tests on over 100 crystals, our DFT code's and VASP's mean charges of an element differed by 0.01 e in the median, and by about 0.3 e at most, in perchlorates, where our DFT code's match a calculation with all the electrons."}, "notes": ["A Bader charge is not an oxidation state: in a salt it's usually smaller, and in an alloy it also counts how the atoms share the space.", "Our own script averages the atoms' charges, and gives any maximum of the density on a bond between two like atoms of a non-metal or metalloid to those atoms.", "Electrons between the atoms, as in an electride, count as an atom's unless the density has a maximum there."], "caution": "The crystal's structure or ground state is in some doubt; see the notes after the results.", "structure": {"cell": {"a": 3.559, "c": 7.515}, "sites": [["Y", "2g", 0, 0.5, 0.3355], ["Co", "1a", 0, 0, 0], ["Rh", "1b", 0.5, 0.5, 0], ["B", "2g", 0, 0.5, 0.8452], ["N", "2g", 0, 0.5, 0.6453]], "relaxed_in": "r²SCAN", "starting_structure": "a calculated one from the Open Quantum Materials Database"}, "values": {"mean_charges_e": {"Y": 1.95, "Co": -0.09, "Rh": -0.69, "B": 0.54, "N": -2.1}, "mean_basin_volumes_Å3": {"Y": 13.0, "Co": 11.5, "Rh": 16.0, "B": 6.1, "N": 14.7}}, "ground_state": {"method": "r²SCAN", "program": "our DFT code", "energy_above_hull_meV_per_atom": 1, "magnetic_order": "ferromagnetic", "kind_of_order_is_decided_in_this_method": false}, "notes_on_the_results": {"notes": ["The remaining notes are on the crystal's structure and ground state.", "The magnetic order is undecided, since the lowest states are too close to rank with confidence. DFT often gives a metal weak moments that the real one lacks, so this one's may not be real."]}, "run_times": {"this_property": ["Our DFT code, r²SCAN single point with Bader charges (8 atoms, 968 k-points, spin-polarised): 98 s on 4 vCPUs (AMD EPYC)."]}}